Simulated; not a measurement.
{"material": "amorphous Lu₀.₉Ca₀.₁O₁.₄₅ on 4H-SiC", "family": "amorphous insulators on GaN and silicon carbide", "design": {"channel": "4H-SiC", "host": "Lu", "guest": "Ca", "share": 0.1, "nitrogen": 0}, "what": "one cell of amorphous Lu₀.₉Ca₀.₁O₁.₄₅", "formula": "Ca4Lu36O58", "method": "Quenched from the melt with the learned potential PET-MAD, which also gave the vibrations, and relaxed with its cell in r²SCAN (our DFT code). The gap with vibrations is from one snapshot, so its difference from the gap at rest is noisy. A gap is at Γ. It passes over one filled level for every 20 anions, and up to as many empty ones that are spread over fewer than ten atoms. The optical permittivity is from r²SCAN in VASP.", "check_against_measurements": {"summary": "Barriers for holes were compared with 18 photoemission values from three groups, mostly of simple oxides on GaN. A change of insulator within one group's values was 0.63 eV off, against 1.03 eV for predicting no change, but among the metal oxides alone it was hardly better than predicting no change. Barriers for electrons failed the same check (1.6 eV off, no better than no change), and oxynitrides, the interface's own dipole and the other properties are unchecked.", "properties": {"barrier for holes": {"bar": "missed, with an error in a change of 0.63 eV, where 0.5 was allowed and predicting no change gives 1.03", "least_change_taken_as_resolved": "0.65 eV"}}, "failed": {"barrier for electrons": "an error in a change of 1.63 eV, against a bar of 0.50 and 1.60 for predicting no change"}}, "known_limit": "Against 12 measured cases on GaN and SiC, ten of this method's conduction edges were within about 0.8 eV, as often high as low. MgO's was about 3 eV too low, and that of an oxide of Al and Ti 1.5 eV too high. So a change in the barrier for electrons between insulators was no better than predicting none.", "caveats": ["By our own rule, a cell is partly crystallised if its cations' strongest Bragg peak is over half a perfect crystal's. Glassy ones have 0.15 to 0.4 of it, and some lie between.", "The hybrid's gaps of these glasses can miss those of real films by about 2 eV either way. Silica's is 9.9 eV against a measured 8.9 (Afanas'ev and Stesmans, 2000), and MgO's barriers on GaN are 2.3 eV for holes and 0.1 for electrons, against a measured 1.2 and 2.8 (Supardan and colleagues, 2019)."], "quench_ps": 13.8, "partly_crystallised": false, "density_g_cm3": 8.691, "optical_permittivity_zz": 3.605, "gap_ev": {"r2scan": 3.588, "hse06": 4.713, "dielectric_dependent_pbe0": 5.7, "dielectric_dependent_pbe0_with_vibrations": 5.512}, "cations": {"Ca": {"anions_around": 5.75, "median_bond_angstrom": 2.391}, "Lu": {"anions_around": 5.944, "median_bond_angstrom": 2.221}}, "largest_force_left_ev_angstrom": 0.032, "structure_from_learned_potential": {"lattice_angstrom": [[11.251, 0.0, 0.0], [0.0, 11.251, 0.0], [0.0, 0.0, 11.251]], "sites_fractional": [["Ca", 0.7899, 0.3493, 0.405], ["O", 0.1836, 0.2041, 0.3864], ["O", 0.8713, 0.9456, 0.7265], ["Lu", 0.3819, 0.7732, 0.6878], ["Lu", 0.4967, 0.0557, 0.8548], ["Lu", 0.9992, 0.2053, 0.2681], ["Lu", 0.6704, 0.568, 0.1201], ["Lu", 0.3781, 0.2194, 0.3597], ["O", 0.2674, 0.7044, 0.9921], ["O", 0.9935, 0.679, 0.4464], ["O", 0.0928, 0.0691, 0.1823], ["Lu", 0.2861, 0.505, 0.5763], ["O", 0.1659, 0.9731, 0.9642], ["Lu", 0.0072, 0.3313, 0.8021], ["O", 0.5254, 0.2125, 0.2464], ["Lu", 0.1831, 0.3985, 0.3161], ["Lu", 0.1737, 0.9965, 0.3442], ["O", 0.013, 0.6583, 0.7027], ["Lu", 0.1814, 0.0084, 0.7823], ["Lu", 0.189, 0.42, 0.0303], ["O", 0.4914, 0.1971, 0.5064], ["O", 0.5271, 0.5874, 0.9839], ["Lu", 0.4381, 0.516, 0.8288], ["O", 0.8647, 0.2265, 0.855], ["Lu", 0.8906, 0.6134, 0.8592], ["Lu", 0.1479, 0.6834, 0.3149], ["O", 0.6443, 0.9912, 0.3032], ["O", 0.9947, 0.6709, 0.2004], ["Lu", 0.8024, 0.1265, 0.7031], ["Lu", 0.5007, 0.5493, 0.3801], ["Ca", 0.0292, 0.8641, 0.1115], ["O", 0.4102, 0.8718, 0.8568], ["Lu", 0.5695, 0.7622, 0.9094], ["O", 0.3449, 0.0939, 0.7541], ["Lu", 0.8467, 0.6981, 0.332], ["Lu", 0.2123, 0.1402, 0.0532], ["O", 0.2865, 0.284, 0.1713], ["Lu", 0.6671, 0.8525, 0.171], ["O", 0.3658, 0.4084, 0.4105], ["O", 0.5025, 0.8728, 0.5582], ["Lu", 0.8239, 0.9904, 0.3937], ["O", 0.8055, 0.4917, 0.9962], ["O", 0.8206, 0.8206, 0.4983], ["O", 0.9764, 0.7763, 0.9316], ["O", 0.6384, 0.4639, 0.515], ["Lu", 0.9463, 0.5053, 0.127], ["Lu", 0.6871, 0.5658, 0.6743], ["O", 0.8091, 0.504, 0.2542], ["O", 0.5102, 0.4835, 0.197], ["O", 0.3998, 0.6524, 0.5258], ["O", 0.5319, 0.6706, 0.7425], ["O", 0.4915, 0.8049, 0.0911], ["Lu", 0.5567, 0.314, 0.6307], ["O", 0.6333, 0.2709, 0.034], ["Lu", 0.6784, 0.1367, 0.1651], ["Lu", 0.8151, 0.8871, 0.9052], ["O", 0.3975, 0.3913, 0.6814], ["O", 0.3933, 0.0791, 0.0197], ["O", 0.3661, 0.0109, 0.3724], ["O", 0.0834, 0.1519, 0.7113], ["O", 0.1266, 0.3804, 0.6478], ["O", 0.6417, 0.927, 0.8197], ["O", 0.7334, 0.9928, 0.05], ["O", 0.6523, 0.6861, 0.2774], ["O", 0.3589, 0.3979, 0.9534], ["Lu", 0.3715, 0.816, 0.4163], ["O", 0.05, 0.3512, 0.1583], ["Lu", 0.0492, 0.2187, 0.5376], ["Ca", 0.2686, 0.2717, 0.7625], ["O", 0.0521, 0.5091, 0.9272], ["Lu", 0.3255, 0.8847, 0.0379], ["O", 0.2088, 0.8526, 0.2119], ["Lu", 0.1445, 0.6976, 0.845], ["O", 0.8554, 0.8682, 0.2492], ["O", 0.9966, 0.3531, 0.3999], ["O", 0.8492, 0.4697, 0.7367], ["Lu", 0.0175, 0.804, 0.5843], ["O", 0.1659, 0.5369, 0.4382], ["O", 0.7591, 0.7193, 0.7712], ["Lu", 0.4655, 0.3219, 0.1037], ["O", 0.3791, 0.6785, 0.2977], ["O", 0.7292, 0.7403, 0.0211], ["O", 0.6268, 0.1941, 0.7645], ["O", 0.2154, 0.5361, 0.1829], ["Lu", 0.386, 0.6267, 0.1195], ["O", 0.8162, 0.1788, 0.2857], ["O", 0.8672, 0.2522, 0.5817], ["Ca", 0.9989, 0.5104, 0.5564], ["O", 0.6069, 0.44, 0.7773], ["O", 0.1861, 0.8319, 0.4551], ["Lu", 0.5447, 0.0297, 0.4589], ["O", 0.1824, 0.8376, 0.7099], ["O", 0.2878, 0.6093, 0.7462], ["Lu", 0.7236, 0.3414, 0.8893], ["O", 0.0031, 0.0533, 0.4296], ["O", 0.1449, 0.2632, 0.9252], ["Lu", 0.7057, 0.8655, 0.6448], ["O", 0.7106, 0.0359, 0.5515]]}, "structure_after_r2scan": {"lattice_angstrom": [[11.298, -0.14, 0.361], [-0.14, 11.308, 0.016], [0.361, 0.016, 11.061]], "sites_fractional": [["Ca", 0.7846, 0.3508, 0.3954], ["O", 0.1833, 0.2009, 0.4144], ["O", 0.9414, 0.9494, 0.7302], ["Lu", 0.3758, 0.7788, 0.693], ["Lu", 0.4861, 0.0577, 0.8418], ["Lu", 0.9938, 0.2016, 0.265], ["Lu", 0.6755, 0.567, 0.1165], ["Lu", 0.3726, 0.2231, 0.3596], ["O", 0.2766, 0.7062, 0.9969], ["O", 0.9786, 0.6857, 0.4593], ["O", 0.0993, 0.0692, 0.1896], ["Lu", 0.2788, 0.508, 0.586], ["O", 0.1733, 0.9673, 0.9757], ["Lu", 0.0378, 0.3155, 0.8112], ["O", 0.5323, 0.2111, 0.2545], ["Lu", 0.1788, 0.3998, 0.3294], ["Lu", 0.1691, 0.9996, 0.3536], ["O", 0.0282, 0.6494, 0.7126], ["Lu", 0.147, 0.0025, 0.7929], ["Lu", 0.1926, 0.4138, 0.034], ["O", 0.4626, 0.1984, 0.5259], ["O", 0.5424, 0.5953, 0.9751], ["Lu", 0.4409, 0.5189, 0.8277], ["O", 0.8685, 0.2322, 0.8361], ["Lu", 0.8875, 0.6176, 0.858], ["Lu", 0.1423, 0.6844, 0.3187], ["O", 0.6424, 0.9902, 0.2985], ["O", 0.997, 0.6716, 0.204], ["Lu", 0.7799, 0.1139, 0.7094], ["Lu", 0.4993, 0.5577, 0.3795], ["Ca", 0.0292, 0.8651, 0.1178], ["O", 0.4331, 0.8716, 0.856], ["Lu", 0.5844, 0.7657, 0.9078], ["O", 0.3255, 0.0759, 0.7588], ["Lu", 0.8394, 0.6931, 0.3373], ["Lu", 0.2267, 0.1355, 0.0528], ["O", 0.2896, 0.2782, 0.1813], ["Lu", 0.6724, 0.8488, 0.1697], ["O", 0.3583, 0.4088, 0.4198], ["O", 0.4838, 0.8834, 0.5536], ["Lu", 0.8127, 0.9822, 0.395], ["O", 0.8133, 0.4888, 0.9937], ["O", 0.7743, 0.8051, 0.4919], ["O", 0.9829, 0.7757, 0.9343], ["O", 0.6375, 0.4701, 0.5068], ["Lu", 0.9529, 0.5068, 0.1255], ["Lu", 0.6954, 0.5756, 0.661], ["O", 0.8067, 0.5056, 0.2538], ["O", 0.5142, 0.4804, 0.1976], ["O", 0.3953, 0.6601, 0.5254], ["O", 0.5443, 0.6883, 0.7263], ["O", 0.4995, 0.8085, 0.0913], ["Lu", 0.5588, 0.3228, 0.6272], ["O", 0.6447, 0.2773, 0.031], ["Lu", 0.6834, 0.1342, 0.155], ["Lu", 0.8328, 0.8873, 0.8911], ["O", 0.3931, 0.39, 0.6876], ["O", 0.4072, 0.0826, 0.0195], ["O", 0.361, 0.0165, 0.3735], ["O", 0.0905, 0.1592, 0.7039], ["O", 0.1226, 0.3811, 0.6419], ["O", 0.67, 0.9528, 0.8021], ["O", 0.7503, 0.9883, 0.0445], ["O", 0.6462, 0.6819, 0.278], ["O", 0.3737, 0.4332, 0.9886], ["Lu", 0.3643, 0.8178, 0.4086], ["O", 0.0459, 0.3501, 0.1591], ["Lu", 0.018, 0.2129, 0.5394], ["Ca", 0.2812, 0.2269, 0.6484], ["O", 0.0627, 0.5079, 0.9336], ["Lu", 0.3334, 0.8803, 0.0452], ["O", 0.212, 0.855, 0.2208], ["Lu", 0.1478, 0.6873, 0.8628], ["O", 0.8537, 0.8626, 0.2505], ["O", 0.9928, 0.3494, 0.4028], ["O", 0.8411, 0.4841, 0.7275], ["Lu", 0.0288, 0.8037, 0.607], ["O", 0.1622, 0.5442, 0.4465], ["O", 0.767, 0.7321, 0.7684], ["Lu", 0.4747, 0.3191, 0.1058], ["O", 0.3725, 0.6742, 0.2932], ["O", 0.7404, 0.7369, 0.0174], ["O", 0.6171, 0.2021, 0.7642], ["O", 0.2071, 0.5322, 0.188], ["Lu", 0.3871, 0.6119, 0.1141], ["O", 0.8124, 0.1767, 0.2779], ["O", 0.8297, 0.2379, 0.5693], ["Ca", 0.9929, 0.5118, 0.5659], ["O", 0.608, 0.4473, 0.7694], ["O", 0.1798, 0.8351, 0.4645], ["Lu", 0.5348, 0.0409, 0.4541], ["O", 0.1885, 0.8334, 0.7238], ["O", 0.2942, 0.6091, 0.7553], ["Lu", 0.7325, 0.3517, 0.8736], ["O", 0.9882, 0.0548, 0.4274], ["O", 0.161, 0.2555, 0.9309], ["Lu", 0.6586, 0.8522, 0.6344], ["O", 0.6935, 0.0258, 0.5537]]}, "run_times": ["r²SCAN and HSE06 on the channel's crystal in our DFT code (8 atoms): 8 s on 16 vCPUs (Intel Xeon).", "melt, quench and vibrations of the glass with PET-MAD, 6 runs (98 atoms): 849 to 3,425 s each on 4 vCPUs (AMD EPYC, Intel Xeon).", "r²SCAN relaxation of the glass in our DFT code, 6 runs (98 atoms): 200 to 2,115 s each on 16 vCPUs (AMD EPYC, Intel Xeon).", "levels of the glass in our DFT code, once with HSE06 and twice with dielectric-dependent PBE0, 6 runs (98 atoms): 679 to 1,018 s each on 16 vCPUs (AMD EPYC, Intel Xeon).", "melt and quench of the insulator on the channel with PET-MAD, 10 runs (273 atoms): 646 to 12,651 s each on 16 vCPUs (AMD EPYC, Intel Xeon).", "r²SCAN relaxation of the stack in our DFT code, 10 runs (369 atoms): 258 to 908 s each on 16 vCPUs (AMD EPYC, Intel Xeon)."]}